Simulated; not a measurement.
{"formula": "NiTiO3", "space_group": "R-3", "property": "infrared spectrum", "method": {"name": "PBEsol+U (U = 6.2 eV on Ni), from the harmonic vibrations at Γ and the Born charges", "program": "dft", "known_error": "In our tests of r²SCAN on 200 measured infrared and Raman lines of 41 crystals, half of the frequencies were within 1.6% and nine in ten within 7%, soft ones worst, but no intensity was compared with a measurement; none of those tests was in PBEsol+U."}, "notes": ["By symmetry, the optical modes are 5Ag + 5Eg, seen in Raman spectra alone; and 4Au + 4Eu, seen in infrared spectra alone.", "The lines are at their harmonic, transverse frequencies. Stability away from Γ wasn't calculated. Only some are described one by one, mostly the strongest. Intensities are areas, averaged over directions and for a mole of the formula as it's written. A relative one has the largest as 100, and is null where symmetry forbids the line. Brackets give the direction of the field that is absorbed. Only the main shares of the kinetic energy are given. A line with no motion named may still stretch bonds.", "The remaining notes are on the crystal's structure and ground state.", "In our tests on oxides of divalent Mn or Ni, the gap in r²SCAN with a U was mostly too narrow, by up to 1.8 eV.", "r²SCAN+U can choose the wrong magnetic order, or give one to a crystal that really has none."], "caution": "Some of these results are doubtful; see the notes after them.", "structure": {"cell": {"a": 5.042, "c": 13.797}, "sites": [["Ni", "6c", 0, 0, 0.1496], ["Ti", "6c", 0, 0, 0.356], ["O", "18f", 0.0157, 0.7015, 0.2533]], "relaxed_in": "r²SCAN+U (U = 2.4 eV on Ni and 1.4 eV on Ti)", "starting_structure": "a measured one from the Crystallography Open Database"}, "values": {"infrared_active_lines": 8, "strongest_line_cm-1": 535, "its_intensity_km_per_mol": 1937, "total_intensity_km_per_mol": 5939, "highest_polar_longitudinal_frequency_cm-1": 760, "lines": [{"frequency_cm-1": 191, "symmetry": "Ag", "relative_intensity": null, "raman_active": true, "kinetic_energy": "Ni 79%, Ti 19%"}, {"frequency_cm-1": 232, "symmetry": "Eu (⊥ c)", "relative_intensity": 5, "raman_active": false, "kinetic_energy": "Ni 46%, Ti 45%"}, {"frequency_cm-1": 279, "symmetry": "Au (∥ c)", "relative_intensity": 22, "raman_active": false, "kinetic_energy": "Ni 53%, O 44%"}, {"frequency_cm-1": 296, "symmetry": "Eu (⊥ c)", "relative_intensity": 91, "raman_active": false, "kinetic_energy": "O 80%", "motion": "stretches Ti–O"}, {"frequency_cm-1": 366, "symmetry": "Au (∥ c)", "relative_intensity": 3, "raman_active": false, "kinetic_energy": "O 54%, Ti 37%"}, {"frequency_cm-1": 416, "symmetry": "Eu (⊥ c)", "relative_intensity": 44, "raman_active": false, "kinetic_energy": "O 94%"}, {"frequency_cm-1": 488, "symmetry": "Au (∥ c)", "relative_intensity": 28, "raman_active": false, "kinetic_energy": "O 75%, Ti 25%", "motion": "stretches Ti–O"}, {"frequency_cm-1": 535, "symmetry": "Eu (⊥ c)", "relative_intensity": 100, "raman_active": false, "kinetic_energy": "O 86%", "motion": "stretches Ti–O"}, {"frequency_cm-1": 677, "symmetry": "Au (∥ c)", "relative_intensity": 13, "raman_active": false, "kinetic_energy": "O 96%", "motion": "stretches Ti–O"}, {"frequency_cm-1": 701, "symmetry": "Ag", "relative_intensity": null, "raman_active": true, "kinetic_energy": "O 98%", "motion": "stretches Ti–O"}], "all_absorbing_lines_cm-1": [232, 279, 296, 366, 416, 488, 535, 677], "their_relative_intensities": [5, 22, 91, 3, 44, 28, 100, 13]}, "measured": ["The measured highest Raman-active phonon that isn't an LO mode is about 705 cm⁻¹, by Raman spectroscopy (quoted by Chen et al., Materials, 2022).", "A measured frequency includes anharmonicity, which a harmonic one leaves out, and a mode that the measurement doesn't see can lie higher."], "ground_state": {"method": "r²SCAN+U", "program": "dft", "energy_above_hull_meV_per_atom": 0, "magnetic_order": "antiferromagnetic"}, "notes_on_the_results": {"notes": ["Perturbation theory here doesn't take r²SCAN+U with spin, so the crystal was relaxed again in PBEsol+U, with a U of 6.2 eV on Ni. These results are for that crystal, and the structure that is given is the one from which it began. The new cell is 0.7% smaller, and its gap on the k-mesh is 3.05 eV.", "The second strongest line, at 296 cm⁻¹, is 91% as strong as the strongest, so a small error could make them change places.", "The Born charges, as means over directions and each element's atoms, are 2.40 for Ni, 5.10 for Ti and −2.50 for O."]}, "run_times": {"this_property": ["PBEsol+U single point (20 atoms, 49 k-points, spin-polarised): 14 s on 4 vCPUs (Intel Xeon).", "PBEsol+U single point (20 atoms, 242 k-points, spin-polarised): 32 s on 16 vCPUs (Intel Xeon).", "PBEsol+U relaxation (20 atoms, 49 k-points, spin-polarised, 7 steps): 14 s on 16 vCPUs (Intel Xeon).", "PBEsol+U single point with band energies, 3 runs (20 atoms, 242 k-points, spin-polarised): from 12 s (bands at 48 k-points) to 17 s (bands at 31 k-points) on 16 vCPUs, summing to 45 s.", "PBEsol+U DFPT Γ-point phonons, permittivity and Born charges with their ground state (20 atoms, 49 k-points, 128-point k-mesh for the field's response in a reduced basis, spin-polarised): 10 min on 16 vCPUs (Intel Xeon).", "Together these used 3.1 vCPU-hours."]}}